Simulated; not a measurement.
{"formula": "RbRuF6", "space_group": "R-3m", "property": "electric field gradients and quadrupole couplings", "method": {"name": "r²SCAN", "program": "dft", "known_error": "In our tests on 74 crystals, none a known magnet or with a U, 83 quadrupole couplings lay typically 10% from the measured ones, but small ones can be far off, and in four salts with nearly degenerate d orbitals Fe's Mössbauer splittings were mostly 1.6 to 3 times too large."}, "notes": ["The gradients are for atoms at rest. Vzz is the tensor's principal value of largest size. A coupling is the size of eQVzz/h, for the isotope's tabulated quadrupole moment Q (Stone, IAEA, INDC(NDS)-0833, 2021).", "The gradients are those of the magnetic state, whose order, uneven filling of the orbitals or slight distortion can give a site a gradient or an asymmetry that the structure's symmetry forbids. Where it makes a site's atoms differ, the largest is given. An NQR line leaves out the hyperfine field of that order, which would split it.", "The remaining notes are on the crystal's structure and ground state.", "r²SCAN can choose the wrong magnetic order, or give one to a crystal that really has none."], "caution": "The crystal's structure or ground state is in some doubt; see the notes after the results.", "values": {"sites": {"Rb": {"Vzz_1e21_V_per_m2": 2.24, "asymmetry": 0.0, "Vzz_axis": "along c", "isotope": "87Rb", "quadrupole_coupling_size_MHz": 7.23, "highest_NQR_line_MHz": 3.62}, "Ru": {"Vzz_1e21_V_per_m2": -0.62, "asymmetry": 0.0, "isotope": "101Ru", "quadrupole_coupling_size_MHz": 6.85, "highest_NQR_line_MHz": 2.05}, "F": {"Vzz_1e21_V_per_m2": 13.8, "asymmetry": 0.08}}}, "structure": {"cell": {"a": 7.708, "c": 7.566}, "sites": [["Rb", "3a", 0, 0, 0], ["Ru", "3b", 0, 0, 0.5], ["F", "18h", 0.113, 0.887, 0.6456]], "relaxed_in": "r²SCAN", "starting_structure": "a calculated one from the Materials Project"}, "ground_state": {"method": "r²SCAN", "program": "dft", "energy_above_hull_meV_per_atom": 0, "magnetic_order": "antiferromagnetic"}, "notes_on_the_results": {"notes": ["The remaining notes are on the crystal's structure and ground state.", "Without a U, the gap in r²SCAN of a compound with moments on an open d shell can be several times too narrow.", "The ground state leaves out spin–orbit coupling, which is strong on Ru, and can change or remove the moments, and with them the order and any gap."]}, "run_times": {"this_property": ["r²SCAN single point with electric field gradients (16 atoms, 175 k-points, spin-polarised): 12 s on 16 vCPUs (AMD EPYC)."]}}